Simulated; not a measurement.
{"formula": "PdSe", "space_group": "P4_2/mbc", "property": "point defect", "of": {"defect": "interstitial H"}, "method": {"name": "r²SCAN supercell at one k-point, searched from several starting structures in PBEsol, corrected for its size, and set against HSE06's band edges", "program": "VASP 6.6.1, with our DFT code for the band edges and the permittivity, and pydefect 0.10.1 for the correction", "known_error": "Hydrogen's levels were 0.07 eV from measured ones on average in eight semiconductors; formation energies were 0.5 eV off for Schottky and Frenkel pairs, nearly all in halides, and a like calculation of neutral oxygen vacancies was 0.8 eV off."}, "notes": ["Charges from +1 to −1 were calculated, in a supercell of 96 atoms whose images lie 13.7 Å apart. There, at one mean-value k-point, away from Γ, VASP relaxed 13 defect structures with PBEsol, and then, with r²SCAN, the best at each charge that the defect held. A relaxation stops, often at its first step in the second functional, once it is predicted to gain under 4 meV more in the first or 8 meV in the second, and that gain is counted. One that runs out of steps may have up to 50 meV left. The size correction (after Kumagai and Oba) uses a static permittivity of 20 to 21 by axis, from our DFT code's perturbation theory with r²SCAN. That functional gives this crystal a direct gap of only 0.50 eV, so the permittivity is a rough one, from a coarse k-mesh that avoids the points of high symmetry.", "This method can miss carriers that trap themselves on low-spin Co in its oxides, so it may miss one on Pd here, and a shallow level may in truth be deep.", "H₂ is taken as no richer than at 1000 K and 1 bar, and all else is at 0 K.", "Only its likeliest places were calculated, so a lower one may have been missed. Only the nearest neighbours are listed, so longer bonds may be left out."], "caution": "Some of these results are doubtful; see the notes after them.", "values": {"host_band_gap_eV": 0.92, "stable_charges": [1, 0], "transition_levels": [{"charges": "+1/0", "above_valence_band_eV": 0.91, "below_conduction_band_eV": 0.01, "kind": "shallow donor"}], "formation_energy_with_fermi_level_at_valence_band_top_eV": {"+1": 0.0, "0": 0.91}, "formation_energy_with_fermi_level_in_mid_gap_eV": 0.46, "growth_for_these_energies": {"favours_the_defect": "most", "chemical_potentials_from_elements_at_0_K_eV": {"H": -0.71}, "in_equilibrium_with": ["H₂ gas at 1000 K and 1 bar"]}}, "structure": {"cell": {"a": 11.688, "c": 7.057}, "sites": [["Pd", "8g", 0.1128, 0.6128, 0.25], ["Pd", "8h", 0.0448, 0.1303, 0], ["Pd", "8h", 0.2314, 0.3578, 0], ["Se", "8g", 0.4036, 0.9036, 0.25], ["Se", "16i", 0.1103, 0.823, 0.2245]], "relaxed_in": "r²SCAN", "starting_structure": "a measured one from the Crystallography Open Database"}, "ground_state": {"method": "r²SCAN", "program": "our DFT code", "energy_above_hull_meV_per_atom": 0, "magnetic_order": "none"}, "notes_on_the_results": {"notes": ["Aligned by the mean electrostatic potential, HSE06's valence-band top lies 0.42 eV below r²SCAN's, and its conduction-band bottom 0.14 eV above r²SCAN's, whose gap is 0.35 eV with the supercell's settings. Unless it is said below, a deep level stays put while those edges move, so its depth changes by that edge's shift.", "The level (+1/0) is shallow: no deeper state of its electron was found by a search that began in PBEsol, and a hydrogen-like model with a calculated band mass of 0.36 free-electron masses binds it by roughly 0.011 eV.", "At a charge of +1, it has 2 Pd at 1.69 Å.", "Another form of this crystal is 1 meV per atom lower, so this one may be unstable to a distortion that this supercell can't hold.", "The remaining notes are on the crystal's structure and ground state.", "In r²SCAN, a gap as narrow as this crystal's is often half the real one, or less."]}, "run_times": {"this_property": ["Our DFT code, r²SCAN single point (48 atoms, 12 k-points): 3.4 min on 4 vCPUs (AMD EPYC 7R43).", "Our DFT code, HSE06 single point with band energies (48 atoms, 4 k-points, bands at 6 k-points): 9.0 min on 32 vCPUs (AMD EPYC).", "Our DFT code, HSE06 single point (48 atoms, 4 k-points): 3.1 min on 32 vCPUs (AMD EPYC).", "Our DFT code, r²SCAN single point with band energies (48 atoms, 36 k-points, bands at 4 k-points): 2.7 min on 4 vCPUs (Intel Xeon Platinum 8259CL).", "Our DFT code, r²SCAN DFPT permittivity and Born charges with their ground state (48 atoms, 8 k-points): 33 min on 16 vCPUs (AMD EPYC).", "Our DFT code, r²SCAN DFPT Γ-point phonons with their ground state (48 atoms, 8 k-points): 13 min on one H100 GPU.", "pydefect, finite-size charge corrections, 13 runs: 2 to 3 s each on 4 vCPUs (AMD EPYC), summing to 32 s.", "Its runs, timed or not, include those on the perfect crystal, and any on an element, but not those behind its hull of competing phases."]}}